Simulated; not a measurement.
{"formula": "Cu2FeInS4", "space_group": "I-42m", "property": "band gap", "method": {"name": "HSE06, without phonons or spin–orbit coupling", "program": "dft", "known_error": "In our tests on 44 magnetic insulators of 3d metals, HSE06 missed the measured gap, mostly an edge of absorption, by 0.7 eV on average, and was usually too wide."}, "notes": ["Whether the gap is direct is judged in the zone of the magnetic cell, which is twice as large as the crystal's primitive cell and folds its bands.", "HSE06 can open a false gap in a magnetic chalcogenide, pnictide or intermetallic compound of V, Cr, Fe, Co or Ni that is really a metal, or make a real gap far too wide: in one of our tests three times the measured one.", "HSE06 with spin–orbit coupling isn't set up here for magnets.", "Spin–orbit coupling, which is left out, may change this gap.", "The remaining notes are on the crystal's structure and ground state.", "r²SCAN can choose the wrong magnetic order, or give one to a crystal that really has none."], "caution": "The crystal's structure or ground state is in some doubt; see the notes after the results.", "values": {"band_gap_eV": 1.39, "gap_type": "indirect", "least_direct_gap_eV": 1.45, "band_gap_with_spin_orbit_eV": null}, "structure": {"cell": {"a": 5.418, "c": 10.717}, "sites": [["Cu", "4d", 0, 0.5, 0.25], ["Fe", "2a", 0, 0, 0], ["In", "2b", 0, 0, 0.5], ["S", "8i", 0.234, 0.234, 0.1324]], "relaxed_in": "r²SCAN", "starting_structure": "a calculated one from the Alexandria database"}, "ground_state": {"method": "r²SCAN", "program": "dft", "energy_above_hull_meV_per_atom": 21, "band_gap_eV": 0.37, "magnetic_order": "antiferromagnetic"}, "notes_on_the_results": {"notes": ["The remaining notes are on the crystal's structure and ground state.", "A non-collinear magnetic order, of which none was calculated, is likely to be lower."]}, "run_times": {"this_property": ["HSE06 single point with band energies (16 atoms, 24 k-points, bands at 5 k-points, spin-polarised): 98 s on 16 vCPUs (AMD EPYC)."]}}